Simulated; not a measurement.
{"formula": "Gd2Mn2O7", "space_group": "Fd-3m", "property": "Mössbauer parameters", "of": {"nucleus": "155Gd"}, "method": {"name": "r²SCAN", "program": "dft", "known_error": "In our tests its isomer shifts missed 17 measured ones by 0.02 mm/s on average, of a range of 0.7."}, "notes": ["The parameters are for atoms at rest. Velocities are for the γ ray of 86.5 keV. They are calculated without the U, on the structure and in the magnetic order that r²SCAN+U gave. The coupling is eQVzz, for the ground level's tabulated quadrupole moment Q of +1270 mb (Stone, IAEA, INDC(NDS)-0833, 2021).", "The isomer shift is against a source in SmPd₃, from the density at the nucleus by a straight line that is fitted to the measured shifts of 17 sites. Thirteen of those sites are in closely related silicides, and none is in an oxide. In our tests on three metals, Vzz was 0.4 to 1.6 times the measured one.", "Spin–orbit coupling is left out, which can move the gradients at and beside Gd. In our tests it moved some heavy elements' by next to nothing, and Bi's in Bi₂Se₃ by over half.", "The gradients are those of the magnetic state, whose order, uneven filling of the orbitals or slight distortion can give a site a gradient or an asymmetry that the structure's symmetry forbids.", "The remaining notes are on the crystal's structure and ground state.", "In our tests on oxides, the gap in r²SCAN with a U missed measured ones by 0.5 eV on average, and was about as often too wide as too narrow.", "r²SCAN+U can choose the wrong magnetic order, or give one to a crystal that really has none."], "caution": "The crystal's structure or ground state is in some doubt; see the notes after the results.", "structure": {"origin_choice": 2, "cell": {"a": 10.007}, "sites": [["Gd", "16c", 0, 0, 0], ["Mn", "16d", 0.5, 0.5, 0.5], ["O", "8a", 0.125, 0.125, 0.125], ["O", "48f", 0.4236, 0.125, 0.125]], "relaxed_in": "r²SCAN+U (U = 1.7 eV on Mn)", "starting_structure": "a guess, made by putting other elements into another crystal's structure, and relaxing or resizing it with learned potentials"}, "values": {"sites": {"Gd": {"isomer_shift_mm_per_s": 0.52, "quadrupole_coupling_mm_per_s": -11.85, "Vzz_1e21_V_per_m2": -26.9, "asymmetry": 0, "Vzz_axis": "along ⟨111⟩ (towards a neighbouring O)"}}}, "ground_state": {"method": "r²SCAN+U", "program": "dft", "energy_above_hull_meV_per_atom": 0, "magnetic_order": "ferromagnetic"}, "notes_on_the_results": {"notes": ["No hyperfine field is given, since in our tests at Eu and Gd its contact part was 3 to 8 times the whole measured field.", "The remaining notes are on the crystal's structure and ground state.", "The gap depends on the magnetic order: on the k-points of the final runs in r²SCAN+U, an order with opposed spins at +6.5 meV per Gd or Mn atom has a gap about 0.4 eV wider than the given order's."]}, "run_times": {"this_property": ["r²SCAN single point, 2 runs (22 atoms, spin-polarised): 25 s (4×4×4 k-mesh) and 40 s (6×6×6 k-mesh) on 4 vCPUs (Intel Xeon).", "r²SCAN single point with electric field gradients (22 atoms, 6×6×6 k-mesh, spin-polarised): 89 s on 4 vCPUs (Intel Xeon).", "Together these used 10 vCPU-minutes."]}}